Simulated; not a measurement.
{"formula": "Ag(C8H6ON4S)(PF6)", "space_group": "Cm", "property": "refractive index and optical absorption", "method": {"name": "r²SCAN+rVV10 by independent particles, moved to HSE06's gap, without excitons, local fields, phonons or spin–orbit coupling", "program": "dft", "known_error": "In our tests on 54 crystals with direct gaps over 1.2 eV, it missed the refractive index measured below the gap by 3% on average, while Abbe numbers were about a quarter too high, and absorption near the edge was often only half the measured."}, "notes": ["Local fields would lower the index and the absorption most for light polarised perpendicular to its layers. In our tests on four layered semiconductors, that index less the one within the layers was 0.2 to 0.6 too high, so a large birefringence may be half the real one, and a small one many times too small or of the wrong sign.", "The onsets share the error of HSE06's gap. In our tests on 80 compounds of Cu or Ag, HSE06 missed the measured gap by 0.35 eV on average, and was usually too narrow.", "Coordinates of k are in the reciprocal axes of the conventional cell.", "The remaining notes are on the crystal's structure and ground state.", "r²SCAN+rVV10 puts Cu's and Ag's filled d levels too high, so such a compound's gap is typically 0.6 to 1.1 eV too narrow, and can close."], "values": {"refractive_index_at_long_wavelengths": 1.78, "electronic_permittivity": 3.18, "refractive_index_at_589_nm": 1.85, "refractive_index_at_589_nm_by_polarisation": {"at 49° from c": 1.72, "at 27° from a": 1.9, "along b": 1.92}, "birefringence_at_long_wavelengths": 0.153, "birefringence_at_589_nm": 0.202, "abbe_number": null, "onset_of_direct_absorption_at_1_per_μm_eV": 2.7, "onset_above_band_gap_eV": 0.02, "onset_of_direct_absorption_at_10_per_μm_eV": 4.72, "direct_absorption_at_589_nm_per_μm": 0, "efficiency_of_an_ideal_solar_cell_0.5_μm_thick_by_direct_absorption_percent": 8.3}, "structure": {"cell": {"a": 10.909, "b": 10.077, "c": 5.78, "beta": 112.08}, "sites": [["Ag", "2a", 0.0039, 0, 0.0064], ["C", "4b", 0.1437, 0.289, 0.1065], ["C", "4b", 0.1743, 0.177, 0.7881], ["C", "4b", 0.251, 0.368, 0.1247], ["C", "4b", 0.2838, 0.2548, 0.8152], ["P", "2a", 0.4256, 0, 0.4428], ["O", "2a", 0.9599, 0, 0.418], ["N", "4b", 0.1065, 0.1915, 0.9366], ["N", "4b", 0.3223, 0.3498, 0.9866], ["H", "4b", 0.0879, 0.3028, 0.2255], ["H", "4b", 0.1406, 0.1018, 0.645], ["H", "4b", 0.3422, 0.2385, 0.7019], ["S", "2a", 0.814, 0, 0.3579], ["F", "2a", 0.2691, 0, 0.3987], ["F", "2a", 0.3885, 0, 0.1462], ["F", "2a", 0.4623, 0, 0.7394], ["F", "2a", 0.5818, 0, 0.4892], ["F", "4b", 0.4262, 0.161, 0.4415]], "relaxed_in": "r²SCAN+rVV10", "starting_structure": "a measured one from the Crystallography Open Database"}, "ground_state": {"method": "r²SCAN+rVV10", "program": "dft", "energy_above_hull_meV_per_atom": 268, "magnetic_order": "none"}, "notes_on_the_results": {"notes": ["Every transition is moved up by 1.19 eV, which makes the least direct gap 2.68 eV, as in HSE06. That is also its band gap.", "The transition across r²SCAN+rVV10's least direct gap, at the zone-boundary point k = (0, 0, 0.5), is weak: its Kane energy 2|p|²/m is 0.14 eV, as a mean over polarisations. The first transition at that point whose mean Kane energy is 1 eV or more lies 2.66 eV higher.", "Some polarisation reaches 1 per μm at 2.68 eV, and at 4.30 eV all of them do, a spread of 1.62 eV. The first polarisation lies along b and the last at 48° from a, 90° apart.", "Up to 10 eV, the mean ε₂, smoothed, has peaks of 0.79 at 3.2 eV, 2.6 at 5.8 eV, 2.7 at 6.7 eV and 2.1 at 8.3 eV.", "The mean index rises by 0.0858 from 656 to 486 nm, for an Abbe number of 9.9, which doesn't count, since the crystal absorbs at or near those wavelengths.", "Sunlight (AM1.5G) offers 4.2 mA/cm² above the band gap of 2.68 eV, of which a film 500 nm thick on a mirror, with no reflection at its front, absorbs 3.8. With only the radiative loss of a perfect absorber with that gap, a film's efficiency would be 8.3%.", "The remaining notes are on the crystal's structure and ground state.", "Its volume ends 7% smaller than in the measured structure from which it began. The calculation leaves out thermal and zero-point expansion."]}, "run_times": {"this_property": ["HSE06 single point with band energies (28 atoms, 75 k-points, bands at 5 k-points): 89 s on 16 vCPUs (AMD EPYC).", "r²SCAN+rVV10 single point with independent-particle optics, 2 runs (28 atoms, 60 k-points): 18 s (1 k-point for the optics, 35 empty bands) and 2.3 min (71 empty bands) on 16 vCPUs (AMD EPYC).", "Together these used 65 vCPU-minutes."]}}